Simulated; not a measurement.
{"material": "Hf0.5Zr0.5O2 with Gd on 6.25% of the cation sites, Ti on 3.12% of the cation sites and compensating vacancies on 1.56% of the O sites, stress-free", "wanted": "its permittivity, stiffness and piezoelectric constants", "series": ["Hf0.5Zr0.5O2 with 2 X on cation sites, 1 Ti on cation sites and 1 anion vacancy, in a cell of 32 formula units, stress-free: the element X changes", "Hf0.5Zr0.5O2 with 2 Gd on cation sites, 1 X on cation sites and 1 anion vacancy, in a cell of 32 formula units, stress-free: the element X changes", "Fluorite oxides with 2 Gd on cation sites, 1 Ti on cation sites and 1 anion vacancy, in a cell of 32 formula units, stress-free: the host changes", "Hf0.5Zr0.5O2 with 2n Gd on cation sites, n Ti on cation sites and n anion vacancies, in a cell of 32 formula units, stress-free: the number n changes"], "method": "Plane-wave PAW DFT in our DFT code, at 0 K, in a neutral periodic cell of 32 formula units, Zr15Hf14Gd2TiO63, with a smooth cutoff centred at 570 eV (510 in HSE06). Structures were searched with the learned potential PET-MAD, and relaxed on the forces of r²SCAN+rVV10. The cations are in one fixed quasi-random arrangement. Vacancies and guest anions are on the lowest sites that a search of each stress-free phase found. The search for the tetragonal phase leans against forms in which Hf and Zr lose their eighth bond, so such a form can lie lower. The cell's edges are relaxed and its angles held, but for the monoclinic one. The 4f shell of Gd is held in the core. Values in r²SCAN, PBEsol, LDA and HSE06 are each relaxed again in that functional, on its own lattice. Gaps are between the last filled and the first empty level on four k-points that include Γ, after a search for lower electronic states. Optical permittivities and Born charges are by perturbation theory, on k-points that our DFT code refines. The ions' harmonic response, the stiffness and the Berry phases are by finite differences on the k-point (¼, ¼, ¼), and in HSE06 on those four points.", "definitions": "Permittivities are relative and at fixed strain, stiffnesses are at fixed field, and piezoelectric constants are the proper ones. All are those of one domain, with no part from moving walls, hopping defects or a change of phase. Axes 1, 2 and 3 are x, y and z, which lie along or near each cell's a, b and c. In the polar phase a is the long axis, and c points along the polarisation as counted from the fluorite structure. The tetragonal phase has a cell like the fluorite's, and its fourfold axis is that of its largest shift, which is usually a. d33f is along c, with the plane across it clamped. A mean is a third of the trace. The effective polar frequency is that at which one vibration with all the Born charges' strength would give the ions' part of the permittivity. The shifts are means along axis 3, for a field or a strain along it, and linearity is tested only there. Coordinations are Hoppe's effective ones.", "known_errors": ["Mean errors of r²SCAN+rVV10 against measurements at room temperature, with marks that were set beforehand: monoclinic and polar fluorites' static permittivity, 17% on 4 values (mark 25%); bulk yttria-stabilised zirconia's static permittivity, 21% on 4 values (mark 20%) and 44% on 1 change with doping, which misses; doped tetragonal and cubic films' static permittivity, 41% on 6 values (mark 25%), which misses; yttria-stabilised zirconia's optical permittivity, 9% on 1 value (mark 10%).", "For HfO2 and its alloys alone, the sizes were off by these amounts: static permittivity −31 to +145% (8 values).", "For ZrO2 and its alloys alone, the sizes were off by these amounts: static permittivity −11 to +27% (6 values); optical permittivity +9% (1 value).", "Laboratories differ by up to about half on these permittivities. Stiffnesses, piezoelectric constants, strained films and uncompensated vacancies weren't checked against measurements.", "Against denser k-meshes, in one or two doped cells, the semilocal permittivities, stiffnesses and e33 moved by 0.2% at most, and the shears' e by under 2%, but the one k-point splits tetragonal HfO2's two equal principal values by up to 6%.", "In 16 polar cells VASP, along our DFT code's patterns of shifts, differed on average by 2.9% in the ions' part of ε33, 3.7% in e33 and 0.6% in C33.", "In 3 doped hafnias, the standard deviation between two or three quasi-random arrangements was 0 to 2% in the monoclinic phase's mean static permittivity, 1 to 5% in the polar one's, 18 to 39% in the tetragonal one's and 7 to 43% in e33.", "In 5 doped zirconias, the standard deviation between two or three quasi-random arrangements was 0 to 1% in the monoclinic phase's mean static permittivity, 1 to 10% in the polar one's, 2 to 7% in the tetragonal one's and 3 to 32% in e33."], "doubts": ["Some of these results are doubtful; see the notes after them."], "phases": {"polar orthorhombic (Pca2₁)": {"mean_static_permittivity": {"r²SCAN+rVV10": 24.8, "r²SCAN": 25.9, "PBEsol": 26.2, "LDA": 24.6, "HSE06": 25.6}, "static_permittivity_11_22_33": {"r²SCAN+rVV10": [20.7, 25.4, 28.2], "r²SCAN": [21.2, 26.6, 30.1], "PBEsol": [21.9, 27.3, 29.3], "LDA": [20.7, 25.6, 27.4], "HSE06": [20.4, 25.8, 30.8]}, "mean_optical_permittivity": {"r²SCAN+rVV10": 4.89, "r²SCAN": 4.86, "PBEsol": 5.32, "LDA": 5.32, "HSE06": 4.52}, "e33_C_per_m2": {"r²SCAN+rVV10": -1.22, "r²SCAN": -1.29, "PBEsol": -1.17, "LDA": -1.25, "HSE06": -1.9}, "e31_C_per_m2": {"r²SCAN+rVV10": -1.42, "r²SCAN": -2.18, "PBEsol": -1.39, "LDA": -0.76, "HSE06": -3.32}, "e32_C_per_m2": {"r²SCAN+rVV10": -1.45, "r²SCAN": -1.68, "PBEsol": -1.4, "LDA": -1.25, "HSE06": -2.2}, "e15_C_per_m2": {"r²SCAN+rVV10": -0.16, "r²SCAN": -0.27, "PBEsol": -0.16, "LDA": -0.05, "HSE06": -0.42}, "e24_C_per_m2": {"r²SCAN+rVV10": 0.74, "r²SCAN": 0.71, "PBEsol": 0.78, "LDA": 0.83, "HSE06": 0.53}, "d33_pm_per_V": {"r²SCAN+rVV10": -1.7, "r²SCAN": -1.2, "PBEsol": -1.6, "LDA": -2.4, "HSE06": -3.3}, "d31_pm_per_V": {"r²SCAN+rVV10": -2.4, "r²SCAN": -5.7, "PBEsol": -2.5, "LDA": -0.1, "HSE06": -18.9}, "d32_pm_per_V": {"r²SCAN+rVV10": -2.3, "r²SCAN": -2.2, "PBEsol": -2.3, "LDA": -2.3, "HSE06": -2.6}, "d15_pm_per_V": {"r²SCAN+rVV10": -2.1, "r²SCAN": -4.2, "PBEsol": -2.2, "LDA": -0.6, "HSE06": -12.9}, "d24_pm_per_V": {"r²SCAN+rVV10": 9.1, "r²SCAN": 8.9, "PBEsol": 10.3, "LDA": 10.4, "HSE06": 5.2}, "d33f_pm_per_V": {"r²SCAN+rVV10": -3.19, "r²SCAN": -3.42, "PBEsol": -3.17, "LDA": -3.26, "HSE06": -6.08}, "C11_C22_C33_GPa": {"r²SCAN+rVV10": [362, 386, 384], "r²SCAN": [323, 380, 382], "PBEsol": [349, 371, 371], "LDA": [386, 392, 387], "HSE06": [258, 372, 376]}, "C23_C13_C12_GPa": {"r²SCAN+rVV10": [130, 116, 146], "r²SCAN": [125, 100, 127], "PBEsol": [128, 115, 142], "LDA": [139, 133, 163], "HSE06": [110, 64, 93]}, "C44_C55_C66_GPa": {"r²SCAN+rVV10": [82, 77, 116], "r²SCAN": [80, 68, 111], "PBEsol": [76, 73, 110], "LDA": [80, 81, 118], "HSE06": [81, 51, 109]}, "Hill_bulk_and_shear_moduli_GPa": {"r²SCAN+rVV10": [213, 102], "r²SCAN": [197, 97], "PBEsol": [207, 96], "LDA": [226, 102], "HSE06": [153, 87]}, "gap_eV": {"r²SCAN+rVV10": 3.11, "r²SCAN": 3.09, "PBEsol": 2.73, "LDA": 2.76, "HSE06": 4.48}, "lattice_constants_A": {"r²SCAN+rVV10": [5.252, 5.068, 5.094], "r²SCAN": [5.268, 5.08, 5.108], "PBEsol": [5.243, 5.062, 5.086], "LDA": [5.196, 5.024, 5.044], "HSE06": [5.263, 5.075, 5.102]}, "what_explains_them_in_r²SCAN+rVV10": {"volume_per_cation_site_A3": 33.89, "density_g_per_cm3": 8.019, "by_element": {"Gd": {"coordination": 6.9, "bond_A": 2.304, "bader_charge_e": 2.21, "mean_born_charge_e": 4.07, "shift_against_O_pm_per_MV_per_cm": 1.1, "shift_against_O_pm_per_percent_of_strain": -1.49}, "Hf": {"coordination": 6.7, "bond_A": 2.129, "bader_charge_e": 2.73, "mean_born_charge_e": 5.23, "shift_against_O_pm_per_MV_per_cm": 0.87, "shift_against_O_pm_per_percent_of_strain": -0.87}, "Zr": {"coordination": 6.6, "bond_A": 2.144, "bader_charge_e": 2.69, "mean_born_charge_e": 5.33, "shift_against_O_pm_per_MV_per_cm": 0.96, "shift_against_O_pm_per_percent_of_strain": -0.89}, "Ti": {"coordination": 5.6, "bond_A": 1.988, "bader_charge_e": 2.32, "mean_born_charge_e": 4.9, "shift_against_O_pm_per_MV_per_cm": 2.26, "shift_against_O_pm_per_percent_of_strain": -1.46}, "O": {"coordination": 3.4, "bond_A": 2.136, "bader_charge_e": -1.35, "mean_born_charge_e": -2.64}}, "largest_shear_stress_that_the_held_shape_leaves_GPa": 1.6, "anions'_mean_polar_shift_A": 0.262, "vacancies'_and_guest_anions'_sites": [{"what": "anion vacancy", "bonded_sites": ["Hf", "Ti", "Zr"], "nearest_dopant_A": 2.0}], "effective_polar_frequency_per_cm": 291, "ions'_part_of_the_permittivity_33": {"linear": 23.4, "between fields of ±1 MV/cm": 23.4}, "with_the_ions_clamped": {"e33_C_per_m2": 0.59, "C33_GPa": 432}, "ions'_part_of_e33_C_per_m2": {"linear": -1.8, "between strains of ±0.5%": -1.81}}}, "tetragonal (P4₂/nmc)": {"mean_static_permittivity": {"r²SCAN+rVV10": 40.3, "r²SCAN": 47.0, "PBEsol": 42.5, "LDA": 35.8, "HSE06": 43.1}, "static_permittivity's_principal_values": {"r²SCAN+rVV10": [21.5, 47.1, 52.3], "r²SCAN": [21.4, 54.5, 64.9], "PBEsol": [23.2, 49.5, 54.7], "LDA": [23.3, 41.4, 42.9], "HSE06": [22.1, 48.6, 58.7]}, "mean_optical_permittivity": {"r²SCAN+rVV10": 4.92, "r²SCAN": 4.89, "PBEsol": 5.37, "LDA": 5.39, "HSE06": 4.58}, "Hill_bulk_and_shear_moduli_GPa": {"r²SCAN+rVV10": [201, 66]}, "gap_eV": {"r²SCAN+rVV10": 4.01, "r²SCAN": 4.04, "PBEsol": 3.6, "LDA": 3.55, "HSE06": 5.42}, "lattice_constants_A": {"r²SCAN+rVV10": [5.088, 5.167, 5.087], "r²SCAN": [5.099, 5.192, 5.098], "PBEsol": [5.081, 5.15, 5.08], "LDA": [5.039, 5.092, 5.039], "HSE06": [5.092, 5.173, 5.091]}, "share_of_Hf_and_Zr_with_eight_bonds_of_those_that_vacancies_allow": {"r²SCAN+rVV10": 0.99, "r²SCAN": 0.99, "PBEsol": 0.99, "LDA": 0.99, "HSE06": 0.95}, "what_explains_them_in_r²SCAN+rVV10": {"volume_per_cation_site_A3": 33.43, "density_g_per_cm3": 8.13, "by_element": {"Gd": {"coordination": 7.9, "bond_A": 2.344, "bader_charge_e": 2.22, "mean_born_charge_e": 4.07, "shift_against_O_pm_per_MV_per_cm": 1.27}, "Hf": {"coordination": 6.9, "bond_A": 2.148, "bader_charge_e": 2.74, "mean_born_charge_e": 5.32, "shift_against_O_pm_per_MV_per_cm": 1.95}, "Zr": {"coordination": 6.5, "bond_A": 2.147, "bader_charge_e": 2.69, "mean_born_charge_e": 5.37, "shift_against_O_pm_per_MV_per_cm": 1.93}, "Ti": {"coordination": 4.2, "bond_A": 1.882, "bader_charge_e": 2.32, "mean_born_charge_e": 4.93, "shift_against_O_pm_per_MV_per_cm": 1.38}, "O": {"coordination": 3.3, "bond_A": 2.145, "bader_charge_e": -1.36, "mean_born_charge_e": -2.67}}, "largest_shear_stress_that_the_held_shape_leaves_GPa": 0.7, "anions'_mean_tetragonal_shift_along_a_b_c_A": [0.08, 0.22, 0.07], "vacancies'_and_guest_anions'_sites": [{"what": "anion vacancy", "bonded_sites": ["Hf", "Hf", "Hf", "Ti"], "nearest_dopant_A": 2.4}], "effective_polar_frequency_per_cm": 220, "ions'_part_of_the_permittivity_33": {"linear": 46.4, "between fields of ±1 MV/cm": 46.8}}}, "monoclinic (P2₁/c)": {"mean_static_permittivity": {"r²SCAN+rVV10": 18.8, "r²SCAN": 19.2, "PBEsol": 19.7, "LDA": 18.6, "HSE06": 18.5}, "static_permittivity's_principal_values": {"r²SCAN+rVV10": [15.9, 19.4, 21.0], "r²SCAN": [16.4, 19.8, 21.4], "PBEsol": [16.7, 20.2, 22.1], "LDA": [15.8, 19.1, 21.0], "HSE06": [16.1, 18.9, 20.4]}, "mean_optical_permittivity": {"r²SCAN+rVV10": 4.72, "r²SCAN": 4.68, "PBEsol": 5.11, "LDA": 5.13, "HSE06": 4.36}, "Hill_bulk_and_shear_moduli_GPa": {"r²SCAN+rVV10": [178, 92]}, "gap_eV": {"r²SCAN+rVV10": 3.11, "r²SCAN": 3.09, "PBEsol": 2.73, "LDA": 2.74, "HSE06": 4.43}, "lattice_constants_A": {"r²SCAN+rVV10": [5.285, 5.143, 5.216], "r²SCAN": [5.319, 5.166, 5.216], "PBEsol": [5.291, 5.144, 5.203], "LDA": [5.236, 5.098, 5.169], "HSE06": [5.32, 5.17, 5.199]}, "what_explains_them_in_r²SCAN+rVV10": {"angles_deg": [90.0, 90.0, 99.1], "volume_per_cation_site_A3": 35.0, "density_g_per_cm3": 7.766, "by_element": {"Gd": {"coordination": 6.7, "bond_A": 2.287, "bader_charge_e": 2.2, "mean_born_charge_e": 4.01, "shift_against_O_pm_per_MV_per_cm": 0.51}, "Hf": {"coordination": 6.6, "bond_A": 2.126, "bader_charge_e": 2.72, "mean_born_charge_e": 5.16, "shift_against_O_pm_per_MV_per_cm": 0.54}, "Zr": {"coordination": 6.6, "bond_A": 2.139, "bader_charge_e": 2.68, "mean_born_charge_e": 5.26, "shift_against_O_pm_per_MV_per_cm": 0.56}, "Ti": {"coordination": 5.3, "bond_A": 1.966, "bader_charge_e": 2.31, "mean_born_charge_e": 4.68, "shift_against_O_pm_per_MV_per_cm": 0.5}, "O": {"coordination": 3.4, "bond_A": 2.133, "bader_charge_e": -1.35, "mean_born_charge_e": -2.6}}, "largest_shear_stress_that_the_held_shape_leaves_GPa": 1.6, "vacancies'_and_guest_anions'_sites": [{"what": "anion vacancy", "bonded_sites": ["Hf", "Ti", "Zr"], "nearest_dopant_A": 2.1}], "effective_polar_frequency_per_cm": 341, "ions'_part_of_the_permittivity_33": {"linear": 14.6, "between fields of ±1 MV/cm": 14.6}}}}, "changes": {"from": "Hf0.5Zr0.5O2, stress-free", "the polar phase's mean static permittivity": {"r²SCAN+rVV10": 1.9, "r²SCAN": 2.3, "PBEsol": 2.0, "LDA": 1.9, "HSE06": 2.9, "methods_agree_on_the_sign": "yes"}, "the polar phase's e33, in C/m²": {"r²SCAN+rVV10": 0.3, "r²SCAN": 0.08, "PBEsol": 0.27, "LDA": 0.36, "HSE06": -0.55, "methods_agree_on_the_sign": "no"}, "the polar phase's d33 with its plane clamped, in pm/V": {"r²SCAN+rVV10": 0.69, "r²SCAN": 0.06, "PBEsol": 0.65, "LDA": 0.9, "HSE06": -2.76, "methods_agree_on_the_sign": "no"}, "the tetragonal phase's mean static permittivity": {"r²SCAN+rVV10": -19.9, "r²SCAN": -30.3, "PBEsol": -20.9, "LDA": -10.4, "HSE06": -19.8, "methods_agree_on_the_sign": "yes"}, "the monoclinic phase's mean static permittivity": {"r²SCAN+rVV10": 0.3, "r²SCAN": 0.4, "PBEsol": 0.3, "LDA": 0.1, "HSE06": 0.4, "methods_agree_on_the_sign": "too close to tell"}}, "r²SCAN+rVV10_structure_of_the_polar_phase": {"cell_A": [[10.503, 0.0, 0.0], [0.0, 10.136, 0.0], [0.0, 0.0, 10.187]], "fractional_positions": {"Gd": "0.9886 0.9957 0.9996; 0.4962 0.5004 0.5000", "Hf": "0.9829 0.9902 0.5021; 0.0157 0.7582 0.2532; 0.9856 0.4918 0.4977; 0.0213 0.2544 0.7493; 0.7337 0.7561 0.5078; 0.7346 0.2519 0.4941; 0.4972 0.7681 0.7451; 0.5129 0.7614 0.2479; 0.4858 0.4934 0.0009; 0.5179 0.2614 0.7504; 0.2651 0.9905 0.2490; 0.2309 0.7554 0.9983; 0.2299 0.7600 0.4989; 0.2340 0.2645 0.0043", "Zr": "0.0103 0.7529 0.7501; 0.9813 0.4923 0.9991; 0.0179 0.2588 0.2511; 0.7631 0.9901 0.7488; 0.7665 0.9904 0.2570; 0.7400 0.7655 0.0160; 0.7639 0.4900 0.2529; 0.7328 0.2593 0.0009; 0.4812 0.9942 0.9969; 0.4842 0.9966 0.4973; 0.5122 0.2582 0.2485; 0.2592 0.9934 0.7480; 0.2688 0.4901 0.7509; 0.2659 0.4931 0.2501; 0.2372 0.2604 0.4992", "Ti": "0.7832 0.4612 0.7346", "O": "0.8565 0.8479 0.8721; 0.8790 0.8516 0.6252; 0.8678 0.8523 0.3801; 0.8773 0.8502 0.1345; 0.8997 0.5891 0.8194; 0.8197 0.5798 0.5752; 0.9305 0.5907 0.3231; 0.8144 0.5914 0.0742; 0.8688 0.3482 0.8665; 0.8881 0.3512 0.6245; 0.8674 0.3545 0.3761; 0.8831 0.3597 0.1230; 0.9288 0.0893 0.8016; 0.8130 0.0842 0.5641; 0.9337 0.0899 0.3239; 0.8088 0.0976 0.0811; 0.6129 0.8655 0.8753; 0.6270 0.9007 0.6248; 0.6157 0.8852 0.3786; 0.6318 0.8992 0.1276; 0.5941 0.6579 0.6162; 0.6733 0.6492 0.3400; 0.5727 0.6591 0.0728; 0.6259 0.4083 0.8680; 0.6504 0.3811 0.6297; 0.6235 0.3826 0.3682; 0.6312 0.3944 0.1223; 0.6771 0.1536 0.8264; 0.5634 0.1637 0.5701; 0.6764 0.1508 0.3251; 0.5609 0.1633 0.0659; 0.3568 0.8591 0.8731; 0.3789 0.8604 0.6202; 0.3634 0.8545 0.3724; 0.3855 0.8558 0.1211; 0.4372 0.5980 0.8287; 0.3179 0.6056 0.5853; 0.4274 0.5971 0.3084; 0.3171 0.5906 0.0660; 0.3727 0.3565 0.8766; 0.3822 0.3522 0.6296; 0.3649 0.3538 0.3704; 0.3818 0.3576 0.1231; 0.4336 0.0883 0.8146; 0.3139 0.0895 0.5670; 0.4331 0.0868 0.3162; 0.3150 0.0903 0.0691; 0.1172 0.8821 0.8664; 0.1283 0.8920 0.6224; 0.1141 0.8962 0.3747; 0.1404 0.8839 0.1297; 0.1693 0.6462 0.8271; 0.0647 0.6582 0.5710; 0.1781 0.6580 0.3261; 0.0609 0.6607 0.0707; 0.1165 0.3910 0.8757; 0.1341 0.3954 0.6252; 0.1168 0.3941 0.3755; 0.1330 0.4036 0.1247; 0.1807 0.1565 0.8286; 0.0678 0.1584 0.5713; 0.1841 0.1582 0.3200; 0.0725 0.1750 0.0768"}}, "notes_on_the_results": {"doubts": ["The polar phase's softest strain has a modulus of 76 GPa in r²SCAN+rVV10, 66 GPa in r²SCAN, 71 GPa in PBEsol, 78 GPa in LDA and 36 GPa in HSE06, so the constants d that involve it are uncertain.", "The methods disagree widely on the polar phase's e33, in C/m²: from -1.9 to -1.17."]}, "run_times": ["one phase's search with PET-MAD, and its r²SCAN+rVV10 relaxations in our DFT code, 6 runs (95 atoms): 599 to 3,011 s each on 8 vCPUs (AMD EPYC, Intel Xeon).", "r²SCAN+rVV10 relaxations and responses to fields and strains, for 3 phases, in our DFT code (95 atoms): 4,830 s on 16 vCPUs (AMD EPYC).", "the phases relaxed again in r²SCAN, in our DFT code, with steps from PET-MAD (95 atoms): 285 s on 8 vCPUs (AMD EPYC).", "r²SCAN relaxations and responses to fields and strains, for 3 phases, in our DFT code (95 atoms): 2,369 s on 16 vCPUs (AMD EPYC).", "the phases relaxed again in PBEsol, in our DFT code, with steps from PET-MAD (95 atoms): 444 s on 8 vCPUs (Intel Xeon).", "PBEsol relaxations and responses to fields and strains, for 3 phases, in our DFT code (95 atoms): 1,986 s on 16 vCPUs (Intel Xeon 6975P-C).", "the phases relaxed again in LDA, in our DFT code, with steps from PET-MAD (95 atoms): 218 s on 8 vCPUs (AMD EPYC).", "LDA relaxations and responses to fields and strains, for 3 phases, in our DFT code (95 atoms): 1,142 s on 16 vCPUs (AMD EPYC).", "HSE06 relaxations and responses to fields and strains, for 3 phases, in our DFT code (95 atoms): 510 s on one H100."]}